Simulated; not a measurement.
{"formula": "CsCaPO4", "space_group": "P2_1/m", "property": "refractive index and optical absorption", "method": {"name": "r²SCAN by independent particles, moved to HSE06's gap, without excitons, local fields, phonons or spin–orbit coupling", "program": "dft", "known_error": "In our tests on 54 crystals with direct gaps over 1.2 eV, it missed the refractive index measured below the gap by 3% on average, while Abbe numbers were about a quarter too high, and absorption near the edge was often only half the measured."}, "notes": ["The onsets share the error of HSE06's gap. In our tests on 19 crystals other than halides to which it gave over 6 eV, HSE06 missed the measured gap, mostly an edge of absorption, by 0.65 eV on average, and was usually too narrow.", "The remaining notes are on the crystal's structure and ground state.", "The gap in r²SCAN is typically 20 to 30% too narrow, by our tests."], "values": {"refractive_index_at_long_wavelengths": 1.62, "electronic_permittivity": 2.61, "refractive_index_at_589_nm": 1.63, "refractive_index_at_589_nm_by_polarisation": {"along b": 1.62, "at 35° from c": 1.63, "at 17° from a": 1.64}, "birefringence_at_long_wavelengths": 0.016, "birefringence_at_589_nm": 0.016, "abbe_number": 68, "onset_of_direct_absorption_at_1_per_μm_eV": 7.44, "onset_above_band_gap_eV": 0.78, "onset_of_direct_absorption_at_10_per_μm_eV": 7.88, "direct_absorption_at_589_nm_per_μm": 0, "efficiency_of_an_ideal_solar_cell_0.5_μm_thick_by_direct_absorption_percent": 0.0}, "structure": {"cell": {"a": 5.59, "b": 5.738, "c": 7.899, "beta": 108.23}, "sites": [["Cs", "2e", 0.1991, 0.25, 0.4306], ["Ca", "2e", 0.2775, 0.25, 0.9626], ["P", "2e", 0.7262, 0.25, 0.8465], ["O", "2e", 0.8873, 0.25, 0.72], ["O", "2e", 0.9045, 0.25, 0.0404], ["O", "4f", 0.45, 0.5347, 0.1814]], "relaxed_in": "r²SCAN", "starting_structure": "a calculated one from the Alexandria database"}, "ground_state": {"method": "r²SCAN", "program": "dft", "energy_above_hull_meV_per_atom": 0, "magnetic_order": "none"}, "notes_on_the_results": {"notes": ["Every transition is moved up by 0.95 eV, which makes the least direct gap 6.66 eV, as in HSE06. That is also its band gap.", "The transition across r²SCAN's least direct gap, at Γ, is weak: its Kane energy 2|p|²/m is 0.20 eV, as a mean over polarisations. The first transition at that point whose mean Kane energy is 1 eV or more lies 1.20 eV higher.", "Direct absorption that is under 1 per μm, but can still matter in a thick piece, begins at the least direct gap of 6.66 eV.", "Some polarisation reaches 1 per μm at 7.11 eV, and at 7.71 eV all of them do, a spread of 0.59 eV. The first polarisation lies along b and the last at 8° from a, 90° apart.", "Up to 14 eV, the mean ε₂, smoothed by 0.1 eV, has peaks of 2.1 at 8.9 eV and 3.0 at 10.7 eV."]}, "run_times": {"this_property": ["HSE06 single point with band energies (14 atoms, 24 k-points, bands at 5 k-points): 16 s on 16 vCPUs (AMD EPYC).", "r²SCAN single point with independent-particle optics (14 atoms, 72 k-points, 36-point k-mesh for the optics, 111 bands, k·p interpolation between the k-points): 59 s on 4 vCPUs (Intel Xeon).", "r²SCAN single point with independent-particle optics (14 atoms, 72 k-points, 1 k-point for the optics, 43 empty bands): 29 s on 4 vCPUs (Intel Xeon).", "Together these used 10 vCPU-minutes."]}}